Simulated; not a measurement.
{"formula": "KNbS4", "space_group": "C2/c", "property": "relaxed structure and formation energy", "method": {"name": "r²SCAN+rVV10", "program": "dft"}, "notes": ["The hull is built from a list of measured and predicted phases of these elements, in the same method. Most of those were relaxed by a learned potential and then loosely by DFT, which in a few left the potential's cell as it was.", "In our tests the cohesive energies of 22 transition metals missed by 0.4 eV per atom on average, and a compound carries its elements' errors in proportion.", "A label such as S1 counts that element's sites, in the structure's order.", "The formation energy is relative to bcc K, bcc Nb and orthorhombic S₈.", "Our list of phases has no other structure of this formula, so none was compared."], "caution": "Some of these results are doubtful; see the notes after them.", "structure": {"cell": {"a": 7.741, "b": 12.34, "c": 6.576, "beta": 93}, "sites": [["K", "4e", 0, 0.1337, 0.25], ["Nb", "4e", 0, 0.5604, 0.25], ["S", "8f", 0.1017, 0.2636, 0.6548], ["S", "8f", 0.2112, 0.5123, 0.5131]], "relaxed_in": "r²SCAN+rVV10", "before_relaxation": {"source": "a calculated one from the Alexandria database", "space_group": "C2/c", "cell": {"a": 7.806, "b": 14.048, "c": 6.555, "beta": 92.48}, "sites": [["K", "4e", 0, 0.1354, 0.25], ["Nb", "4e", 0, 0.5559, 0.25], ["S", "8f", 0.086, 0.2887, 0.6343], ["S", "8f", 0.2121, 0.4926, 0.4797]]}}, "values": {"formation_energy_eV_per_atom": -1.036, "energy_above_hull_meV_per_atom": 62, "cohesive_energy_eV_per_atom": 4.37, "band_gap_eV": 0.96, "gap_is_direct": false, "least_direct_gap_eV": 1.12, "density_g_per_cm3": 2.76, "volume_Å3_per_atom": 26.14, "magnetic_order": "none", "dimensions_of_bonding": 3, "is_polar": false, "nearest_neighbours_Å": {"S–S": 2.06, "Nb–S": 2.39, "K–S": 3.17}, "neighbours": {"K": "8 S at 3.17 to 3.36 Å", "Nb": "6 S (2 at 2.39, 2 at 2.40 and 2 at 2.48 Å)", "S1": "1 S at 2.06 Å, 1 Nb at 2.40 Å (S–S–Nb 65°) and 2 K at 3.17 and 3.36 Å", "S2": "2 Nb at 2.39 and 2.48 Å (95° apart) and 2 K at 3.21 and 3.26 Å"}, "shortest_distances_of_other_pairs_Å": {"Nb–Nb": 3.61, "K–Nb": 3.97}, "lowest_mixture_of_other_formulas": [{"formula": "KNbS5", "space_group": "P2_1/c", "share_of_atoms": 0.718, "formation_energy_eV_per_atom": -0.958, "structure_is_by_analogy": true}, {"formula": "KNb2S4", "space_group": "Pbcm", "share_of_atoms": 0.179, "formation_energy_eV_per_atom": -1.458, "structure_is_by_analogy": true}, {"formula": "K3NbS4", "space_group": "Pnma", "share_of_atoms": 0.103, "formation_energy_eV_per_atom": -1.453, "structure_is_from": "the Materials Project"}], "energy_above_that_mixture_meV_per_atom": 62}, "notes_on_the_results": {"notes": ["DFT reaches this structure both by itself and after a learned potential has taken the relaxation's first steps. No distortion of lower symmetry was looked for, except any that an order of spins or orbitals brings, so the crystal may be unstable against one.", "Through its 6 S, Nb shares edges with 2 Nb. That count leaves out K.", "No moments survive from a start with parallel spins.", "The band gap is indirect, from a point near k = (0.4, 0, 0.25) to the zone-boundary point k = (0, 1, 0). The least direct gap lies at the zone-boundary point k = (0, 1, 0). Here k is in the reciprocal axes of the conventional cell.", "At its size, the gap in r²SCAN+rVV10 is typically 20 to 40% too narrow, by our tests, and can be under half the real one."], "on_the_method": {"known_error": "On compounds with a large volume per atom in our tests, it missed measured formation enthalpies by 0.06 eV per atom and volumes by 1.7% on average. Its competing phases and elements may have used any of our builds. Put on one zero, their energies agreed within 0.13 meV per atom in nine of ten, but about one magnetic run in fifty ended in another state."}}, "run_times": {"relaxation_and_ground_state": ["The learned potential PET-MAD, first guess at the structure, which DFT may not use (12 atoms): 11 s on 4 vCPUs (Intel Xeon).", "r²SCAN+rVV10 single point, 2 runs (12 atoms, 36 k-points, spin-polarised): 12 to 15 s each on 4 vCPUs.", "r²SCAN+rVV10 single point (12 atoms, 120 k-points): 6 s on 16 vCPUs (AMD EPYC).", "r²SCAN+rVV10 relaxation, 3 runs (12 atoms): from 4 s (36 k-points, 2 steps) to 12 s (36 k-points, 9 steps) on 16 vCPUs (AMD EPYC), summing to 21 s.", "r²SCAN+rVV10 relaxation (12 atoms, 16 k-points, 8 steps): 16 s on 4 vCPUs (AMD EPYC).", "r²SCAN+rVV10 single point with band energies (12 atoms, 36 k-points, bands at 80 k-points): 7 s on 16 vCPUs (AMD EPYC).", "r²SCAN+rVV10 single point with band energies (12 atoms, 36 k-points, bands at 16 k-points): 24 s on 4 vCPUs (Intel Xeon).", "Together these used 14 vCPU-minutes."]}}